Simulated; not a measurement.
{"formula": "MnCr2Se4", "space_group": "C2/m", "property": "surface energy and band edges", "of": {"face": "(1 1 0)", "terminations": ["Se, with Cr at 0.38 Å beneath it as cut", "Se, with Cr at 0.37 Å beneath it as cut"]}, "method": {"name": "r²SCAN on a slab, with HSE06 for the band edges that are marked so", "program": "dft", "known_error": "Magnets with a gap are untested, and on ten faces of other crystals ionisation energies were on average 0.8 eV too low in r²SCAN and 0.4 eV off in HSE06, and up to 1.7 and 1.1 too low."}, "notes": ["Those differ slightly, which adds to the error of any difference between the runs, and can by itself fail a check.", "The slab was started in the crystal's magnetic order, and no other was tried at the face.", "The band edges are the crystal's own, and leave out the face's states in the gap, which either side may hold.", "The moments are sizes, for each element's outermost atoms, however deep those lie. Each is within a sphere whose radius is about 0.4 of its atom's shortest bond, so a change in that bond at the face changes the value by that alone.", "The cut breaks 9.8 Cr–Se (2.50 to 2.61 Å) and 4.9 Mn–Se (2.68 to 2.70 Å) bonds per nm², for the two new faces together.", "The slab's two sides differ, so its energy and stress are their means, and any pair of numbers is in the order of the terminations.", "The slab's atoms weren't shaken in DFT, so any distortion that orders the orbitals at the face may have been missed. In our tests with a U on six faces whose ions have a choice of orbitals, shaking lowered two surface energies, by 12 and 23%.", "The slab is bare and stoichiometric. A learned potential (PET-OMat) chose its cut and starting positions, from which r²SCAN relaxed it, with its middle held. A reconstruction may have been missed.", "The remaining notes are on the crystal's structure and ground state.", "A real form can lie above another if it is made at high pressure or temperature. DFT can also misrank two forms, as r²SCAN puts rutile above anatase, and hcp Co above bcc.", "r²SCAN can choose the wrong magnetic order, or give one to a crystal that really has none."], "caution": "The crystal's structure or ground state is in some doubt; see the notes after the results.", "values": {"mean_surface_energy_J_per_m2": 0.76, "ionisation_energy_eV": [5.51, 5.59], "electron_affinity_eV": [4.73, 4.81], "ionisation_energy_hse06_eV": [5.83, 5.89], "electron_affinity_hse06_eV": [4.58, 4.64], "filled_surface_states_above_valence_top_eV": 0.18, "empty_surface_states_below_conduction_bottom_eV": 0.18, "mean_tensile_surface_stress_averaged_over_directions_N_per_m": 0.4, "outer_atoms_move_out_from_slab_middle_A": [{"Se": -0.02}, {"Se": 0.01}], "moment_within_spheres_of_topmost_atoms_μB": [{"Cr": 2.93, "Mn": 4.18}, {"Cr": 2.98, "Mn": 4.17}], "their_moment_within_spheres_in_the_crystal_μB": [{"Cr": 2.94, "Mn": 4.3}, {"Cr": 2.9, "Mn": 4.3}]}, "structure": {"cell": {"a": 13.728, "b": 3.69, "c": 6.399, "beta": 117.77}, "sites": [["Mn", "2a", 0, 0, 0], ["Cr", "4i", 0.2565, 0, 0.2681], ["Se", "4i", 0.132, 0, 0.461], ["Se", "4i", 0.3635, 0, 0.0272]], "relaxed_in": "r²SCAN", "starting_structure": "a calculated one from the Materials Project", "slab": {"atoms": 70, "thickness_A": 17.7, "surface_cell": {"a": 6.4, "b": 12.7, "gamma": 90.0}}}, "ground_state": {"method": "r²SCAN", "program": "dft", "energy_above_hull_meV_per_atom": 27, "magnetic_order": "antiferromagnetic"}, "notes_on_the_results": {"notes": ["The remaining notes are on the crystal's structure and ground state.", "The crystal lies 27 meV per atom above another structure of this formula, one built by analogy with a form of MnCr₂S₄, in space group Fd-3m.", "A non-collinear magnetic order, of which none was calculated, is likely to be lower.", "In its magnetic order, a distortion shifts atoms by up to 0.03 Å, which is averaged out in the structure that is given.", "Without a U, the gap in r²SCAN of a compound with moments on an open d shell can be several times too narrow."]}, "run_times": {"this_property": ["The learned potential PET-OMat, first guess at the structure, which DFT may not use (14 atoms): 9 s on 4 vCPUs (Intel Xeon).", "The learned potential PET-OMat, screening and relaxations of candidate slabs, 3 runs (at most 96 atoms): from 29 s (1 face) to 2.4 min (16 faces) on 16 vCPUs (Intel Xeon), summing to 4.2 min.", "r²SCAN single point, 17 runs (spin-polarised): from 24 s (28 atoms, 10 k-points, cell with vacuum) to 4.2 min (56 atoms, 64 k-points, cell with vacuum) on 16 vCPUs (AMD EPYC), summing to 27 min.", "r²SCAN relaxation in a fixed cell, 6 runs (spin-polarised, cell with vacuum): from 47 s (28 atoms, 12 k-points, 4 steps) to 5.0 min (70 atoms, 8 k-points, 5 steps) on 16 vCPUs (AMD EPYC), summing to 12 min.", "r²SCAN single point with band energies, 4 runs (spin-polarised): from 14 s (14 atoms, 72 k-points, bands at 1 k-point) to 5.9 min (70 atoms, 15 k-points, bands at 17 k-points, cell with vacuum) on 16 vCPUs (AMD EPYC), summing to 14 min.", "r²SCAN single point with band energies (14 atoms, 30 k-points, bands at 1 k-point, spin-polarised): 23 s on 4 vCPUs (AMD EPYC).", "HSE06 single point with band energies (14 atoms, 30 k-points, bands at 7 k-points, spin-polarised): 2.2 min on 16 vCPUs (AMD EPYC).", "PBEsol+U single point, 6 runs (14 atoms, 8 k-points, spin-polarised): 9 to 12 s each on 4 vCPUs (AMD EPYC), summing to 63 s.", "PBEsol+U search for the lowest filling of the orbitals (14 atoms, 8 k-points, spin-polarised, light settings): 78 s on 4 vCPUs (AMD EPYC).", "HSE06 single point with band energies (14 atoms, 30 k-points, bands at 7 k-points, spin-polarised): 8.9 min on 16 vCPUs (AMD EPYC).", "HSE06 single point, 2 runs (28 atoms, spin-polarised, cell with vacuum): 68 min (9 k-points) and 69 min (10 k-points) on 16 vCPUs (AMD EPYC).", "HSE06 single point (42 atoms, 6 k-points, spin-polarised, cell with vacuum): 73 min on 32 vCPUs (AMD EPYC).", "Together these used 94 vCPU-hours.", "These runs were for 3 cuts of its faces together."]}}